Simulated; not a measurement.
{"title": "Si₂H₆(g) → SiH₃* + SiH₃*, at the two atoms of one dimer (bare Si and bare Si) on otherwise H-covered Si(001)-2×1, with one Sb atom in the nearest like top site that isn't bonded to the site", "sort": "dissociative adsorption", "process": "epitaxy on Si from the vapour, or its doping, pretreatment or contamination", "equation": "Si₂H₆(g) → SiH₃* + SiH₃*", "surface": "H-covered Si(001)-2×1, with one Sb atom in the nearest like top site that isn't bonded to the site: rows of dimers, eight to a cell. Each dangling bond bears H, except on Sb and at the reacting site. The site is the two atoms of one dimer (Si and Si), which are bare. What it costs to uncover a site isn't counted. In the equation, * marks a group on the surface.", "molecules": ["disilane"], "series": [{"series": "dissociative adsorption, as a guest atom changes (reaction: Si₂H₆(g) → SiH₃* + SiH₃*; crystal: Si; face: (001)-2×1; cover of the other sites: H; at the two atoms of one dimer (bare Si and bare Si))", "what_changes": "a guest atom", "here": "with one Sb atom in the nearest like top site that isn't bonded to the site"}, {"series": "dissociative adsorption, as the reaction changes (crystal: Si; face: (001)-2×1; cover of the other sites: H; a guest atom: with one Sb atom in the nearest like top site that isn't bonded to the site; at the two atoms of one dimer (bare Si and bare Si))", "what_changes": "the reaction", "here": "Si₂H₆(g) → SiH₃* + SiH₃*"}], "method": {"slab": "The slab has 7 atomic layers, and was built at the bulk's r²SCAN+rVV10 lattice constants. Its lowest two layers are held, as is the underside's ending of H. The top's reconstruction and cover were chosen, and weren't tested against others. For this record DFT relaxed all but the 64 held atoms of the slab's 157 (Si₁₁₁SbH₄₅), in a periodic cell of 15.37 by 15.37 Å at 90° (2.36 nm²) that is 27.5 Å high.", "dft": "Plane-wave PAW DFT in our DFT code, with a cutoff of 510 eV (around which the plane waves fade out), the single k-point (0.25, 0.25), Gaussian smearing of 0.02 eV and a dipole correction. Each gas is one molecule in a box, at the same cutoff. Structures were converged on r²SCAN+rVV10's own forces, to 0.03 eV/Å unless a doubt says otherwise, by our optimiser, in which a learned potential only chooses the next point. Each energy is then a single point with a search for lower electronic states, magnetic ones included. The values in HSE06-D3(BJ), rev-vdW-DF2 and RPBE are such single points on r²SCAN+rVV10's structures, and not those methods' own minima or saddles. RPBE has no dispersion term, so can put a state that dispersion binds, as it does a large adsorbed molecule, far too high.", "search": "Paths were searched with the potential PET-MAD (PET-MAD-S 1.6, learned from r²SCAN without spin), with D3(BJ) added. From 2 choices of reacting atoms it relaxed 139 poses with the bonds half made, tried to climb from 23 of them to saddles, and drove the bonds from 10 other starts, and found 16 paths, repeats included. 6 of the lowest paths were then tried in DFT. The record gives one that runs downhill from the gas if there is one, and otherwise the lowest, preferring those without side reactions. Each saddle has a negative curvature in DFT, and was followed down on both sides. A lower path, or another reaction altogether, may exist. Any barrier between the gas and the path's start wasn't searched for in DFT.", "zero_point_terms": "They are harmonic, from the vibrations of 14 atoms at and around the reacting bonds, with all the others held. Each is for r²SCAN+rVV10's own states, and needn't suit a method whose value is between others.", "warnings": "The optimiser's points go through the program's interface for dynamics, which can warn of a trajectory's energy whenever the search jumps to an unrelated structure. A real change of electronic state at a given structure shows against its single point, and is then listed as a doubt."}, "known_errors": ["This sort of step missed our check against measurements. Against 3 measured activation energies of hydrides' and HCl's sticking on Si(001) and Ge(001), with zero-point terms added and the lowest of our mechanisms for each, r²SCAN+rVV10 was off by 0.33 eV on average (98% of their mean size), and too low in each. On the same structures the error was 0.26 eV (77%) in HSE06-D3(BJ), 0.21 eV (62%) in rev-vdW-DF2, 0.19 eV (57%) in RPBE. An apparent activation energy of sticking is only a rough measure of the saddle's energy from the gas.", "In 94 random steps of this kind, a second search with two to four times the tries found a path more than 0.1 eV lower, or one with no barrier, in 6, where barriers averaged 1.0 eV. Six slower ones hadn't ended, and neither search can find a mechanism that wasn't among its routes.", "On our structures, mostly of non-metals, VASP's single points repeated 133 of r²SCAN+rVV10's barriers to 0.008 eV on average (1% of their mean size), and 159 reaction energies to 0.012 eV (1%). A finer k-mesh moved such values by under 0.01 eV on average (under 1%), and by 0.17 eV at most.", "Energies are electronic ones, extrapolated to no smearing, with no zero-point, thermal or entropy terms and no spin–orbit coupling. They hold for this slab and coverage, and the slab's size wasn't varied for this case."], "reacting_bonds": {"site_and_mechanism": "SiH₃ goes to a surface Si atom and SiH₃ to the other", "bonds_to_form": ["Si158–Si11", "Si159–Si12"], "bonds_to_break": ["Si158–Si159"]}, "outcome": "One saddle was found on the path.", "values": [{"quantity": "barrier", "definition": "The energy of the saddle less that of the path's start.", "eV": {"r²SCAN+rVV10": 0.53, "HSE06-D3(BJ)": 0.59, "rev-vdW-DF2": 0.52, "RPBE": 0.53}, "agreement": "The slab's 3 methods with dispersion span 0.07 eV, or 13% of r²SCAN+rVV10's value.", "zero_point_term_to_add_eV": {"r²SCAN+rVV10": -0.07}}, {"quantity": "saddle's energy from the gas", "definition": "The energy of the saddle less that of the reactants apart. It's negative where the saddle lies below the gas's level.", "eV": {"r²SCAN+rVV10": 0.04, "HSE06-D3(BJ)": -0.09, "rev-vdW-DF2": 0.07, "RPBE": 0.65}, "agreement": "The slab's 3 methods with dispersion disagree on the sign, and span 0.16 eV. RPBE, without dispersion, has the same sign as r²SCAN+rVV10.", "zero_point_term_to_add_eV": {"r²SCAN+rVV10": -0.04}}, {"quantity": "reverse barrier", "definition": "The energy of the saddle less that of the path's end.", "eV": {"r²SCAN+rVV10": 2.74, "HSE06-D3(BJ)": 2.81, "rev-vdW-DF2": 2.58, "RPBE": 2.54}, "agreement": "The slab's 3 methods with dispersion span 0.23 eV, or 8% of r²SCAN+rVV10's value.", "zero_point_term_to_add_eV": {"r²SCAN+rVV10": -0.09}}, {"quantity": "largest rise", "definition": "Each method's own largest rise from one state to a later one, between the reactants and the products, among the states that it calculated. In r²SCAN+rVV10 it's from the path's start to the saddle.", "eV": {"r²SCAN+rVV10": 0.53, "HSE06-D3(BJ)": 0.59, "rev-vdW-DF2": 0.52, "RPBE": 0.65}, "agreement": "The slab's 3 methods with dispersion span 0.07 eV, or 13% of r²SCAN+rVV10's value.", "zero_point_term_to_add_eV": {"r²SCAN+rVV10": -0.07}}, {"quantity": "adsorption energy", "definition": "The energy of the path's start less that of the reactants apart. It's negative where the gas binds, before it reacts. Only places near the reacting sites were searched.", "eV": {"r²SCAN+rVV10": -0.49, "HSE06-D3(BJ)": -0.68, "rev-vdW-DF2": -0.46, "RPBE": 0.12}, "agreement": "The slab's 3 methods with dispersion agree on the sign, and span 0.22 eV, or 45% of r²SCAN+rVV10's value. RPBE, without dispersion, has the opposite sign to r²SCAN+rVV10.", "zero_point_term_to_add_eV": {"r²SCAN+rVV10": 0.03}}, {"quantity": "reaction energy", "definition": "The energy of the path's end less that of the reactants apart. It's negative where the step releases energy. The product is the minimum in which this path ends, and may not be the lowest.", "eV": {"r²SCAN+rVV10": -2.7, "HSE06-D3(BJ)": -2.89, "rev-vdW-DF2": -2.51, "RPBE": -1.89}, "agreement": "The slab's 3 methods with dispersion agree on the sign, and span 0.38 eV, or 14% of r²SCAN+rVV10's value. RPBE, without dispersion, has the same sign as r²SCAN+rVV10.", "zero_point_term_to_add_eV": {"r²SCAN+rVV10": 0.05}}], "rate_constants": {"about": "log₁₀ of rates in s⁻¹ over one saddle at one site, by harmonic transition-state theory. Each takes its method's energies, and r²SCAN+rVV10's quantum vibrations of the atoms that the zero-point terms cover, with those under 50 cm⁻¹ raised to that. The spread is that of the methods with dispersion. It isn't the whole error, since tunnelling, other paths, anharmonic motion and the other atoms' entropy are left out. None is given where a barrier is too low for the theory, or from a molecule that the method binds by under 3kT. They haven't been checked against measurements, and aren't rates of growth or etching.", "tables": [{"of": "From the gas over the saddle. It's for a free site and an ideal gas at 1 Torr, and holds while adsorbed molecules mostly desorb again. None is given where they would mostly fill the site.", "rates": [{"celsius": 400, "log10_per_second": {"r²SCAN+rVV10": 1.6, "HSE06-D3(BJ)": 2.5, "rev-vdW-DF2": 1.4, "RPBE": -3.0}, "spread_in_decades": 1.1}, {"celsius": 600, "log10_per_second": {"r²SCAN+rVV10": 1.8, "HSE06-D3(BJ)": 2.5, "rev-vdW-DF2": 1.6, "RPBE": -1.8}, "spread_in_decades": 0.9}, {"celsius": 800, "log10_per_second": {"r²SCAN+rVV10": 1.9, "HSE06-D3(BJ)": 2.5, "rev-vdW-DF2": 1.8, "RPBE": -0.9}, "spread_in_decades": 0.7}, {"celsius": 1000, "log10_per_second": {"r²SCAN+rVV10": 2.0, "HSE06-D3(BJ)": 2.5, "rev-vdW-DF2": 1.9, "RPBE": -0.4}, "spread_in_decades": 0.6}]}, {"of": "From the path's start over the saddle. The molecule can desorb instead, so this doesn't rank gases by how readily they react.", "rates": [{"celsius": 400, "log10_per_second": {"r²SCAN+rVV10": 9.2, "HSE06-D3(BJ)": 8.7, "rev-vdW-DF2": 9.3, "RPBE": null}, "spread_in_decades": 0.6}, {"celsius": 600, "log10_per_second": {"r²SCAN+rVV10": 10.0, "HSE06-D3(BJ)": 9.7, "rev-vdW-DF2": 10.1, "RPBE": null}, "spread_in_decades": 0.4}, {"celsius": 800, "log10_per_second": {"r²SCAN+rVV10": 10.6, "HSE06-D3(BJ)": 10.3, "rev-vdW-DF2": 10.6, "RPBE": null}, "spread_in_decades": 0.3}, {"celsius": 1000, "log10_per_second": {"r²SCAN+rVV10": 10.9, "HSE06-D3(BJ)": 10.7, "rev-vdW-DF2": 10.9, "RPBE": null}, "spread_in_decades": 0.2}]}, {"of": "Backwards from the path's end over the saddle.", "rates": [{"celsius": 400, "log10_per_second": {"r²SCAN+rVV10": -7.5, "HSE06-D3(BJ)": -8.0, "rev-vdW-DF2": -6.3, "RPBE": -6.0}, "spread_in_decades": 1.7}, {"celsius": 600, "log10_per_second": {"r²SCAN+rVV10": -2.9, "HSE06-D3(BJ)": -3.3, "rev-vdW-DF2": -2.0, "RPBE": -1.7}, "spread_in_decades": 1.3}, {"celsius": 800, "log10_per_second": {"r²SCAN+rVV10": 0.0, "HSE06-D3(BJ)": -0.4, "rev-vdW-DF2": 0.7, "RPBE": 0.9}, "spread_in_decades": 1.1}, {"celsius": 1000, "log10_per_second": {"r²SCAN+rVV10": 2.0, "HSE06-D3(BJ)": 1.7, "rev-vdW-DF2": 2.6, "RPBE": 2.8}, "spread_in_decades": 0.9}]}]}, "notes": ["HSE06-D3(BJ)'s values are less sure, since the program warned of the surface before the step (dispersion reference change)."], "states": {"about": "All of these are r²SCAN+rVV10's, unless a key names another method. An atom's number is its place in the cell, and a bonded neighbour is any atom within about 1.3 times the sum of the covalent radii, which at a saddle can be a mere contact. Energies count from the surface before the step, with any arriving gas far away. An imaginary wavenumber is from DFT's curvature along a direction that the optimiser's model gave, so its size is a lower limit. Stiff vibrations are the harmonic ones above 1300 cm⁻¹, of the atoms around the reacting bonds alone. Bader's charges are left out where their basins were doubtful, and on a slab with covalent bonds between like atoms, where their signs can mislead. Löwdin's are on another scale, and are too positive by the electrons that their orbitals miss, as their mean shows. A slab's gap and edges are those of the whole thin slab at its k-points, surface states and underside included, so they aren't the material's own. Those points omit Γ, so they can overstate even the slab's gap, and serve only to compare states. Where a molecule has no bound empty level, its LUMO is a state of its box. The dipole is the whole cell's, and is positive where its positive end is on top.", "in_order": [{"state": "the surface before the step", "is": "a minimum", "bonded_neighbours_Å": {"Si11": "Si12 2.29, Si27 2.37, Si23 2.37", "Si12": "Si11 2.29, Si28 2.33, Si24 2.33"}, "loewdin_charges_e": {"Si11": -0.14, "Si12": 0.22, "mean of all atoms": 0.04}, "gap_eV": {"r²SCAN+rVV10": 1.16, "HSE06-D3(BJ)": 1.54}, "band_edges_from_the_vacuum_eV": {"r²SCAN+rVV10": {"highest_filled": -5.14, "lowest_empty": -3.99}, "HSE06-D3(BJ)": {"highest_filled": -5.33, "lowest_empty": -3.78}}, "dipole_e_Å": 0.11}, {"state": "the arriving gas", "is": "a molecule of Si₂H₆", "lengths_Å": {"Si158–Si159": 2.34}, "stiff_vibrations_per_cm": [2209, 2214, 2215, 2216, 2224, 2225], "bonded_neighbours_Å": {"Si158": "H163 1.48, H164 1.48, H165 1.48, Si159 2.34", "Si159": "H162 1.48, H161 1.48, H160 1.48, Si158 2.34"}, "loewdin_charges_e": {"Si158": 0.4, "Si159": 0.4, "mean of all atoms": 0.05}, "homo_lumo_gap_eV": {"r²SCAN+rVV10": 7.19, "HSE06-D3(BJ)": 7.45}}, {"state": "the path's start", "is": "a minimum", "energy_eV": -0.49, "lengths_Å": {"Si158–Si11": 2.95, "Si159–Si12": 3.65, "Si158–Si159": 2.34}, "stiff_vibrations_per_cm": [1770, 2179, 2189, 2241, 2254, 2259], "bonded_neighbours_Å": {"Si11": "H165 1.78, Si27 2.34, Si23 2.34, Si12 2.37", "Si12": "Si11 2.37, Si28 2.39, Si24 2.39", "Si158": "H164 1.48, H163 1.49, H165 1.56, Si159 2.34", "Si159": "H161 1.48, H162 1.48, H160 1.49, Si158 2.34"}, "loewdin_charges_e": {"Si11": 0.24, "Si12": -0.23, "Si158": 0.49, "Si159": 0.41, "mean of all atoms": 0.04}, "gap_eV": {"r²SCAN+rVV10": 1.54, "HSE06-D3(BJ)": 1.97}, "dipole_e_Å": 0.45, "other_bonds_since_the_reactants": "Si11–H165 formed"}, {"state": "the saddle", "is": "a saddle", "energy_eV": 0.04, "lengths_Å": {"Si158–Si11": 2.91, "Si159–Si12": 2.56, "Si158–Si159": 2.43}, "angles_deg": {"Si159–Si158–Si11": 95, "Si158–Si159–Si12": 82}, "imaginary_wavenumber_per_cm": 215, "stiff_vibrations_per_cm": [1548, 1870, 2033, 2094, 2156, 2206], "bonded_neighbours_Å": {"Si11": "H165 1.65, Si27 2.33, Si23 2.33, Si12 2.38, Si158 2.91", "Si12": "Si28 2.36, Si24 2.37, Si11 2.38, Si159 2.56", "Si158": "H164 1.50, H163 1.51, H165 1.68, Si159 2.43, Si11 2.91", "Si159": "H161 1.49, H162 1.51, H160 1.54, Si158 2.43, Si12 2.56"}, "loewdin_charges_e": {"Si11": 0.21, "Si12": -0.07, "Si158": 0.37, "Si159": 0.38, "mean of all atoms": 0.04}, "gap_eV": {"r²SCAN+rVV10": 1.3, "HSE06-D3(BJ)": 1.73}, "dipole_e_Å": 0.04, "other_bonds_since_the_reactants": "Si11–H165 formed"}, {"state": "the path's end", "is": "a minimum", "energy_eV": -2.7, "lengths_Å": {"Si158–Si11": 2.34, "Si159–Si12": 2.34, "Si158–Si159": 4.13}, "stiff_vibrations_per_cm": [2193, 2198, 2202, 2207, 2209, 2212], "bonded_neighbours_Å": {"Si11": "Si158 2.34, Si27 2.35, Si23 2.35, Si12 2.41", "Si12": "Si159 2.34, Si28 2.36, Si24 2.36, Si11 2.41", "Si158": "H164 1.49, H165 1.49, H163 1.49, Si11 2.34", "Si159": "H161 1.49, H162 1.49, H160 1.49, Si12 2.34"}, "loewdin_charges_e": {"Si11": 0.01, "Si12": 0.01, "Si158": 0.4, "Si159": 0.4, "mean of all atoms": 0.04}, "gap_eV": {"r²SCAN+rVV10": 1.98, "HSE06-D3(BJ)": 2.43}, "dipole_e_Å": 0.17}]}, "structures": {"about": "Positions in Å of the reacting groups and the atoms that hold them, with the vacuum along +z. The slab is periodic in its plane, so two bonded atoms may be printed a cell apart. The minima and saddles are r²SCAN+rVV10's.", "the path's start": "Si11 8.68 7.70 14.68; Si12 10.98 7.69 15.26; Si23 7.81 5.74 13.73; Si24 11.41 5.84 13.81; Si27 7.79 9.66 13.75; Si28 11.41 9.54 13.81; Si158 8.35 8.04 17.60; Si159 9.89 6.57 18.56; H160 9.25 6.03 19.80; H161 10.20 5.44 17.65; H162 11.11 7.32 18.93; H163 7.04 8.13 18.31; H164 8.84 9.40 17.33; H165 7.83 7.47 16.23", "the saddle": "Si11 8.50 7.70 14.77; Si12 10.86 7.69 15.08; Si23 7.80 5.73 13.73; Si24 11.42 5.79 13.78; Si27 7.78 9.67 13.75; Si28 11.42 9.59 13.79; Si158 8.86 7.92 17.66; Si159 11.25 7.48 17.60; H160 11.04 8.01 19.03; H161 11.40 6.00 17.73; H162 12.62 8.09 17.43; H163 7.84 7.69 18.74; H164 8.79 9.39 17.41; H165 7.94 7.51 16.31", "the path's end": "Si11 8.39 7.70 14.98; Si12 10.80 7.70 14.99; Si23 7.81 5.78 13.74; Si24 11.42 5.77 13.77; Si27 7.79 9.62 13.76; Si28 11.41 9.61 13.76; Si158 7.47 7.61 17.13; Si159 11.61 7.72 17.19; H160 10.91 8.77 17.97; H161 11.36 6.40 17.84; H162 13.07 8.00 17.20; H163 6.08 7.09 17.03; H164 8.26 6.69 18.00; H165 7.45 8.95 17.76"}, "run_times": ["relaxations with the learned potential PET-MAD and D3(BJ) (157 atoms): 91 s on 8 vCPUs (Intel Xeon).", "search for the step's paths with the learned potential PET-MAD and D3(BJ) (165 atoms): 6,814 s on 16 vCPUs (AMD EPYC).", "r²SCAN+rVV10 relaxation in our DFT code, with the learned potential PET-MAD choosing the steps, 4 runs (157 to 165 atoms): 107 to 191 s each on 16 vCPUs (AMD EPYC, Intel Xeon).", "r²SCAN+rVV10 single point in our DFT code, with a search for lower electronic states, 7 runs (157 to 165 atoms): 114 to 292 s each on 16 vCPUs (AMD EPYC).", "r²SCAN+rVV10 relaxation of a molecule in our DFT code, with the learned potential PET-MAD choosing the steps (8 atoms): 16 s on 8 vCPUs (AMD EPYC).", "r²SCAN+rVV10 single point of a molecule in our DFT code, with a search for lower electronic states (8 atoms): 25 s on 8 vCPUs (AMD EPYC).", "r²SCAN+rVV10 search for saddles and their ends in our DFT code, with the learned potential PET-MAD choosing the steps (165 atoms): 9,097 s on 16 vCPUs (Intel Xeon).", "rev-vdW-DF2 single point of a molecule in our DFT code, with a search for lower electronic states (8 atoms): 11 s on 8 vCPUs (AMD EPYC).", "RPBE single point of a molecule in our DFT code, with a search for lower electronic states (8 atoms): 6 s on 8 vCPUs (AMD EPYC).", "HSE06-D3(BJ) single point of a molecule in our DFT code, with a search for lower electronic states (8 atoms): 13 s on 8 vCPUs (AMD EPYC).", "rev-vdW-DF2 single point in our DFT code, with a search for lower electronic states (157 atoms): 140 s on 16 vCPUs (Intel Xeon).", "RPBE single point in our DFT code, with a search for lower electronic states (157 atoms): 100 s on 16 vCPUs (Intel Xeon).", "HSE06-D3(BJ) single point in our DFT code, with a search for lower electronic states (157 atoms): 25 s on one H200.", "rev-vdW-DF2 single points on 3 structures in our DFT code, with a search for lower electronic states (165 atoms): 333 s on 16 vCPUs (AMD EPYC).", "RPBE single points on 3 structures in our DFT code, with a search for lower electronic states (165 atoms): 287 s on 16 vCPUs (AMD EPYC).", "HSE06-D3(BJ) single points on 3 structures in our DFT code, with a search for lower electronic states (165 atoms): 66 s on one H200.", "r²SCAN+rVV10 force constants by finite differences in our DFT code, 4 runs (157 to 165 atoms): 1,057 to 2,444 s each on 16 vCPUs (AMD EPYC, Intel Xeon).", "r²SCAN+rVV10 force constants by finite differences in our DFT code (8 atoms): 80 s on 8 vCPUs (AMD EPYC)."]}